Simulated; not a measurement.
{"fragment": "H", "formula": "H", "covered_by": "W*, 23 in the cell, or 18.5 a nm²", "face": "tetragonal WSi₂(112)", "about": "Part of a network of reactions for the thermal atomic layer deposition of WSi2 on itself. The slab was cut from the crystal at rev-vdW-DF2's lattice (a = 3.226, c = 7.858 Å), and is 8.4 Å thick, with its lowest 57% of atoms held and Si outermost. In rev-vdW-DF2 it had the lowest surface energy of 19 endings of 9 low-index faces that aren't polar, each in its smallest cell, at chemical potentials midway between those of the film's equilibria with its two neighbouring solids. In rev-vdW-DF2's tests of this slab with Cl, CO and an adatom, a finer k-mesh than the energies' moved an energy of adsorption by up to 0.005 eV (0.3%), a wider cell (where the site was the same) by 0.04 eV (2.4%), and more held layers by 0.09 eV (5.5%), where the percentages are of those energies' mean size. Its outer atoms shift off their symmetric places, in patterns that lie within 0.02 eV a cell of one another. The film is taken to be this form of the crystal, though it may grow in another, or be amorphous.", "method": "Plane-wave PAW DFT in our DFT code. rev-vdW-DF2 made the structures and vibrations, from starts that learned potentials proposed, and r²SCAN+rVV10, optB88-vdW and RPBE are single points on those structures. optB88-vdW is close kin to rev-vdW-DF2, so their agreement shows little. RPBE has no dispersion, so it binds large fragments too weakly, to the slab and to each other. A star marks what is adsorbed. Energies are electronic, with no zero-point energy unless they say so. PET-MAD ran with D3 dispersion. The slab is W24Si60, with its lowest 48 atoms held, in a cell of 1.24 nm² by 25 Å, with a dipole correction. Its k-mesh is 2×2 shifted for structures and 3×3 for energies, which are extrapolated from a Gaussian smearing of 0.2 eV. Each energy had a search for lower electronic states. rev-vdW-DF2's also tested for a magnet, and the other methods have spin only where it found one. In a bond or a structure the slab's atoms are marked (s) and the layer's (l), and z is from the slab's highest atom under the layer alone. Atoms count as bonded within 1.22 times the sum of their covalent radii plus 0.1 Å, and hollows of different stacking aren't told apart. Wavenumbers are with the slab held still, so by the reduced mass the stretch of a bond to one of its atoms is too low, by up to about half where that atom is much the lighter. The layer is held still too, so the stretch of a heavy atom's bond to one of its light atoms can be several times too low. The layer serves as the surface. Its atoms stay near their places in the lowest arrangement found in which all touch the slab, and none of the slab's moves by over about 1.8 Å. Each energy is taken against that layer alone. Whatever the equation names is added to the whole layer. Whether such a layer would form, or last at a process's temperature, isn't tested here.", "the_layer_alone_in_rev-vdW-DF2": {"copies_by_their_bonds": {"W to 1 Si": 8, "W to 5 Si and 2 W": 5, "W to 2 Si": 4, "W to 3 Si and 1 W": 3, "W to 2 Si and 1 W": 2, "W to 5 Si and 1 W": 1}, "contacts_of_bonding_length_between_copies": {"W–W": 73}}, "known_errors": ["Against 9 binding energies of H, O and small molecules on Ru, Rh and Ir, derived from measurements, the mean absolute error was 0.33 eV (29% of the mean size) in rev-vdW-DF2, 0.49 (43%) in r²SCAN+rVV10, 0.33 (29%) in optB88-vdW and 0.29 (25%) in RPBE. In rev-vdW-DF2, all of them were too strong. RPBE's error is mostly that of NH₃ and two alkanes, which it binds too weakly or not at all. In rev-vdW-DF2, 7 differences between them of over 0.2 eV (0.61 on average) were 25% off, and 100% had the right sign. So rev-vdW-DF2 missed our pass mark (0.2 eV and 25%, with differences under 50% off and 85% right in sign). Trends between faces are barely tested. No measured case had a halogen, a precursor or a large ligand, or was on Mo or a compound.", "That check is of clean faces. Among spectators only two values were checked, water's binding among O on Ru and CO's barrier to burning among O on Rh (with 0.44 of a layer, against the measured 0.5), and the mean absolute error was 0.18 eV (20% of the mean size) in rev-vdW-DF2, 0.33 (37%) in r²SCAN+rVV10, 0.18 (21%) in optB88-vdW and 0.27 (30%) in RPBE. These are too few for a pass.", "A lower arrangement may exist. A fragment that is no step's reactant has seldom had such a start.", "Of 161 random states and tops on covered faces, a search twice as long from another seed found one lower by over 0.1 eV for 29 (18%), by 1.12 eV at most, and only a higher one for 25. It found one for 1 of the 2 that had none.", "In 14 random cases with no spin in the narrower cells, VASP's r²SCAN+rVV10 gave the saddles' heights over their two ends within 0.008 eV of this program's on average (1.0% of their mean size), and 0.04 eV at worst."], "search": "The learned potential PET-MAD relaxed 32 starts. Another learned potential relaxed the lowest again, with more starts. DFT relaxed 5 of the proposed structures.", "reaction": "0.5 H2(g) → H*", "its_energy_eV": {"covered": {"rev-vdW-DF2": -1.0, "r²SCAN+rVV10": -1.12, "optB88-vdW": -1.0, "RPBE": -0.91, "range": "0.21 eV, 21% of their mean size (0.12 eV without RPBE)", "signs": "agree"}, "clean": {"rev-vdW-DF2": -0.57, "r²SCAN+rVV10": -0.68, "optB88-vdW": -0.58, "RPBE": -0.52}}, "rise_from_the_clean_face_eV": {"rev-vdW-DF2": -0.43, "r²SCAN+rVV10": -0.44, "optB88-vdW": -0.42, "RPBE": -0.39, "range": "0.05 eV, 12% of their mean size (0.02 eV without RPBE)", "signs": "agree"}, "in_rev-vdW-DF2": {"bonded": "H to 2 W", "bonded_on_the_clean_face": "H to 1 Si", "bonds_to_the_slab_Å": {"H1–W(l)": [1.88, 1.9]}, "bader_charge_e": -0.45, "work_function_eV": {"the_layer_alone": 4.53, "with_it": 4.55}, "wavenumbers_cm-1": "490 1214 1330", "structure_Å": "H1 0.00 0.00 3.58; W(l) -1.19 0.32 2.16; W(l) 1.30 -0.65 2.36"}, "doubts": ["Some of these results are doubtful; see the notes after them."], "notes_on_the_results": {"doubts": ["The layer itself may not last. In rev-vdW-DF2 a structure of it in which a copy rose out of contact with the slab lay 0.14 eV lower, and was set aside."]}, "run_times": ["a search for a fragment's layers with the learned potential PET-MAD (112 atoms): 5,081 s on 16 vCPUs (AMD EPYC).", "anneals by molecular dynamics, and relaxations with a learned potential, and not DFT (107 atoms): 39 s on one shared H100.", "relaxations with a learned potential, and not DFT, 2 runs (107 to 108 atoms): 2 to 3 s each on one shared H100.", "rev-vdW-DF2 relaxation of a slab in our DFT code, 9 runs (107 to 108 atoms): 151 to 635 s each on 16 vCPUs (AMD EPYC, Intel Xeon).", "rev-vdW-DF2 single point on a slab in our DFT code, with a search for lower electronic states, 3 runs (107 to 108 atoms): 37 to 498 s each on 16 vCPUs (AMD EPYC, Intel Xeon).", "a search for a fragment's poses with the learned potential PET-MAD (108 atoms): 102 s on 16 vCPUs (AMD EPYC).", "r²SCAN+rVV10 single point on a slab in our DFT code, with a search for lower electronic states, 2 runs (107 to 108 atoms): 223 to 506 s each on 16 vCPUs (AMD EPYC, Intel Xeon).", "optB88-vdW single point on a slab in our DFT code, with a search for lower electronic states, 2 runs (107 to 108 atoms): 65 to 85 s each on 16 vCPUs (AMD EPYC, Intel Xeon).", "RPBE single point on a slab in our DFT code, with a search for lower electronic states, 2 runs (107 to 108 atoms): 71 to 73 s each on 16 vCPUs (AMD EPYC, Intel Xeon).", "rev-vdW-DF2 force constants of an adsorbate by finite differences in our DFT code (108 atoms): 103 s on 16 vCPUs (AMD EPYC)."]}